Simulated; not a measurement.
{"formula": "Sc6Rh5Ga", "space_group": "Immm", "property": "plasma frequency and Fermi velocity", "method": {"name": "r²SCAN", "program": "The DFT code and BoltzTraP2 26.3.1", "known_error": "In our tests on 28 metals, its plasma frequencies missed the measured ones by 13% in the median and were mostly too high, most of all in the magnets Fe and FeSn, at 1.7 and 2.6 times the measured."}, "notes": ["BoltzTraP2 interpolated the bands from 3306 irreducible k-points. The sums over the Fermi surface are at 300 K, without spin–orbit coupling. The plasma frequency is Drude's, unscreened. All electrons are taken to have one mean free path λ, which isn't calculated. Correlations that make electrons heavier are left out."], "structure": {"cell": {"a": 4.569, "b": 6.463, "c": 13.758}, "sites": [["Sc", "4g", 0, 0.2431, 0], ["Sc", "8l", 0, 0.2529, 0.3309], ["Rh", "2b", 0, 0.5, 0.5], ["Rh", "4i", 0, 0, 0.1669], ["Rh", "4j", 0.5, 0, 0.3341], ["Ga", "2c", 0.5, 0.5, 0]], "relaxed_in": "r²SCAN", "starting_structure": "a calculated one from the Alexandria database"}, "values": {"plasma_frequency_eV": 3.67, "rms_fermi_velocity_1e5_m_per_s": 4.26, "resistivity_times_mean_free_path_1e-16_ohm_m2": 16.6, "lowest_plasma_frequency_eV": 3.12, "highest_plasma_frequency_eV": 3.96, "resistivity_times_mean_free_path_along_best_axis_1e-16_ohm_m2": 14.6, "resistivity_times_mean_free_path_along_worst_axis_1e-16_ohm_m2": 22.2}, "ground_state": {"method": "r²SCAN", "program": "dft", "energy_above_hull_meV_per_atom": 38, "magnetic_order": "none"}, "notes_on_the_results": {"notes": ["The plasma frequency is 3.96 eV along c, 3.88 along a and 3.12 along b, with a root mean square of 3.67. On their own k-mesh, these sums have 0.48 states per eV and atom at the Fermi level.", "The resistivity times λ is 14.6 × 10⁻¹⁶ Ω m² along c, 15.0 along a and 22.2 along b, with a harmonic mean of 16.6."]}, "run_times": {"this_property": ["r²SCAN single point with band energies, 13 runs (12 atoms, 240 k-points): from 8 s (bands at 66 k-points) to 38 s (bands at 826 k-points) on 16 vCPUs, summing to 4.5 min.", "BoltzTraP2, band interpolation and Boltzmann transport, 4 runs (12 atoms): from 3 s (8 bands, 66 irreducible k-points) to 10 s (9 bands, 1,178 irreducible k-points) on 4 vCPUs (Intel Xeon), summing to 24 s.", "BoltzTraP2, band interpolation and Boltzmann transport (12 atoms, 9 bands, 3,306 irreducible k-points): 36 s on 32 vCPUs (Intel Xeon).", "Together these used 94 vCPU-minutes."]}}